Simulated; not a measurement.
{"formula": "YCrO4F", "space_group": "C2/m", "property": "Bader charges", "method": {"name": "r²SCAN, with Bader's analysis of the density", "program": "our DFT code", "known_error": "In our tests on over 100 crystals, our DFT code's and VASP's mean charges of an element differed by 0.01 e in the median, and by about 0.3 e at most, in perchlorates, where our DFT code's match a calculation with all the electrons."}, "notes": ["Sites are numbered by element in the order of the structure's list, and are given only where an element's atoms differ by 0.05 e or more.", "A Bader charge is not an oxidation state: in a salt it's usually smaller, and in an alloy it also counts how the atoms share the space.", "Our own script averages the atoms' charges, and gives any maximum of the density on a bond between two like atoms of a non-metal or metalloid to those atoms.", "The remaining notes are on the crystal's structure and ground state.", "In a chromate or an alkali metal's vanadate, the gap in r²SCAN can be too wide, as four were by 15 to 23% in our tests."], "structure": {"cell": {"a": 9.204, "b": 7.156, "c": 6.625, "beta": 106.63}, "sites": [["Y", "4i", 0.2046, 0, 0.1053], ["Cr", "4i", 0.3499, 0, 0.7225], ["O", "4i", 0.2594, 0, 0.476], ["O", "4i", 0.4697, 0, 0.2462], ["O", "8j", 0.1983, 0.3185, 0.153], ["F", "4i", 0.0143, 0, 0.8197]], "relaxed_in": "r²SCAN", "starting_structure": "a calculated one from the Alexandria database"}, "values": {"mean_charges_e": {"Y": 2.36, "Cr": 2.23, "O": -0.95, "F": -0.79}, "charges_of_unlike_sites_e": {"O1": -0.86, "O2": -0.89, "O3": -1.03}, "mean_basin_volumes_Å3": {"Y": 11.9, "Cr": 7.2, "O": 16.1, "F": 16.0}}, "ground_state": {"method": "r²SCAN", "program": "our DFT code", "energy_above_hull_meV_per_atom": 4, "magnetic_order": "none"}, "notes_on_the_results": {"notes": ["The basins leave out 5% of the cell, where the density is under 0.001 electrons per bohr³."]}, "run_times": {"this_property": ["Our DFT code, r²SCAN single point with Bader charges (14 atoms, 192 k-points): 32 s on 4 vCPUs (AMD EPYC)."]}}